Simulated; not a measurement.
{"formula": "CsBaMn2I8", "space_group": "P-3", "property": "relaxed structure and formation energy", "method": {"name": "r²SCAN+U+rVV10 (U = 1.7 eV on Mn)", "program": "dft", "known_error": "On oxides and halides with a U in our tests, it missed measured formation enthalpies by 0.03 eV per atom and volumes by 2% on average. Its competing phases and elements may have used any of our builds. Put on one zero, their energies agreed within 0.13 meV per atom in nine of ten, but about one magnetic run in fifty ended in another state."}, "notes": ["A learned potential took the relaxation's first steps, and DFT finished it. No distortion of lower symmetry was looked for, except any that an order of spins or orbitals brings, so the crystal may be unstable against one.", "The values with spin–orbit coupling rest on a further run, with no atom moved and the spins started along c. All the others leave it out.", "The hull is built from a list of measured and predicted phases of these elements, in the same method. Most of those were relaxed by a learned potential and then loosely by DFT, which in a few left the potential's cell as it was.", "The energies of the metals with a U, and of O₂, F₂ and Cl₂, each have a shift that is fitted to measured formation enthalpies.", "The states at the Fermi level are averaged over about 0.1 eV.", "A label such as I1 counts that element's sites, in the structure's order.", "The formation energy is relative to bcc Cs, bcc Ba, Mn's fitted energy and solid I₂.", "Our list of phases has no other structure of this formula, so none was compared.", "r²SCAN+U+rVV10 can choose the wrong magnetic order, or give one to a crystal that really has none."], "caution": "Some of these results are doubtful; see the notes after them.", "values": {"formation_energy_eV_per_atom": -1.134, "energy_above_hull_meV_per_atom": 129, "band_gap_eV": 0.0, "states_at_fermi_level_per_eV_per_atom": 0.57, "unenhanced_sommerfeld_coefficient_mJ_per_K2_per_mol_of_atoms": 1.33, "density_g_per_cm3": 4.24, "volume_Å3_per_atom": 45.5, "magnetic_order": "ferromagnetic", "kind_of_order_is_decided_in_this_method": false, "net_moment_μB_per_formula_unit": 9.0, "formation_energy_with_spin_orbit_eV_per_atom": -1.129, "band_gap_with_spin_orbit_eV": 0.0, "states_at_fermi_level_with_spin_orbit_per_eV_per_atom": 0.48, "dimensions_of_bonding": 3, "is_polar": false, "nearest_neighbours_Å": {"Mn–I": 2.66, "Ba–I": 3.42, "Cs–I": 4.28}, "neighbours": {"Cs": "12 I (6 at 4.28 and 6 at 4.30 Å) [CsI₁₂ cuboctahedron]", "Ba": "6 I at 3.42 Å [BaI₆ octahedron, angles 81 to 99°]", "Mn": "4 I (1 at 2.66 and 3 at 2.69 Å) [MnI₄ tetrahedron]", "I1": "1 Mn at 2.66 Å and 3 Cs at 4.28 Å", "I2": "1 Mn at 2.69 Å, 1 Ba at 3.42 Å and 1 Cs at 4.30 Å"}, "lowest_mixture_of_other_formulas": [{"formula": "MnI2", "space_group": "P-3m1", "share_of_atoms": 0.5, "formation_energy_eV_per_atom": -0.848, "structure_is_from": "the Materials Project"}, {"formula": "CsBa2I5", "space_group": "P2_1/c", "share_of_atoms": 0.333, "formation_energy_eV_per_atom": -2.039, "structure_is_by_analogy": true}, {"formula": "CsI3", "space_group": "Pnma", "share_of_atoms": 0.167, "formation_energy_eV_per_atom": -0.954, "structure_is_from": "the Materials Project"}], "energy_above_that_mixture_meV_per_atom": 129}, "structure": {"cell": {"a": 7.417, "c": 11.46}, "sites": [["Cs", "1a", 0, 0, 0], ["Ba", "1b", 0, 0, 0.5], ["Mn", "2d", "1/3", "2/3", 0.2284], ["I", "2d", "1/3", "2/3", -0.0038], ["I", "6g", 0.0205, 0.3541, 0.6979]], "relaxed_in": "r²SCAN+U+rVV10 (U = 1.7 eV on Mn)", "before_relaxation": {"source": "a calculated one from the Alexandria database", "space_group": "P-3", "cell": {"a": 7.677, "c": 11.538}, "sites": [["Cs", "1a", 0, 0, 0], ["Ba", "1b", 0, 0, 0.5], ["Mn", "2d", "1/3", "2/3", 0.2359], ["I", "2d", "1/3", "2/3", 0.0097], ["I", "6g", 0.0046, 0.3488, 0.6952]]}}, "notes_on_the_results": {"notes": ["Through its 6 I, Ba shares corners with 6 Mn. Through its 4 I, Mn shares corners with 3 Ba. That count leaves out Cs.", "The magnetic order is undecided, since the lowest states are too close to rank with confidence.", "The Mn ions lie on a symmetry axis and, by a rough count from the net moment, may have their d level partly filled. Uniform strains that split it led to no clearly lower state, but no run started from a Jahn–Teller distortion that alternates from ion to ion. So r²SCAN+U+rVV10 could have missed a gap that needs such a distortion, or an order of the orbitals or charges.", "Occupations of the d shells' natural orbitals, out of 1 for each spin, with U = 1.7 eV on Mn: Mn, majority 1.00 × 2, 0.99, 0.98 × 2 and minority 0.09 × 3, 0.04 × 2.", "The electrons with a U may settle in several states, and this is the lowest that a search found in this cell.", "Its Fermi level lies about 0.2 eV below a gap of about 3.3 eV, with 1 hole between them for every 12 atoms.", "The crystal comes out as a metal with its U, which suits insulators: a U favours moments, and an order of charges or orbitals that would open a gap can be missed."]}, "run_times": {"relaxation_and_ground_state": ["The learned potential PET-OMat, first guess at the structure, which DFT may not use (12 atoms): 9 s on 4 vCPUs (AMD EPYC).", "r²SCAN+U+rVV10 single point, 5 runs (12 atoms, spin-polarised): from 13 s to 25 s (both of those: 12 k-points, light settings) on 4 vCPUs (Intel Xeon), summing to 1.8 min.", "r²SCAN+U+rVV10 single point, 12 runs (spin-polarised, light settings): from 9 s (12 atoms, 36 k-points) to 75 s (48 atoms, 16 k-points) on 16 vCPUs (Intel Xeon), summing to 5.8 min.", "r²SCAN+U+rVV10 search for the lowest filling of the orbitals, 2 runs (12 atoms, 9 k-points, spin-polarised, light settings): 37 to 76 s each on 4 vCPUs (Intel Xeon).", "r²SCAN+U+rVV10 relaxation, 3 runs (spin-polarised): from 50 s (12 atoms, 192 k-points, 2 steps) to 67 s (24 atoms, 96 k-points, 2 steps) on 16 vCPUs (Intel Xeon), summing to 3.0 min.", "r²SCAN+U+rVV10 single point with band energies, 3 runs (12 atoms, 192 k-points, spin-polarised): from 45 s (bands at 30 k-points) to 99 s (bands at 88 k-points) on 16 vCPUs (Intel Xeon), summing to 3.9 min.", "r²SCAN+U+rVV10 single point with density of states (12 atoms, 36 k-points, 288-point k-mesh for the density of states, spin-polarised): 29 s on 16 vCPUs (Intel Xeon).", "r²SCAN+U+rVV10+SOC single point with density of states (12 atoms, 36 k-points, 288-point k-mesh for the density of states): 76 s on 16 vCPUs (Intel Xeon).", "Together these used 4.1 vCPU-hours."]}}